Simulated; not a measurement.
{"formula": "RbEuZnS3", "space_group": "Cmcm", "property": "band gap", "method": {"name": "HSE06, without phonons or spin–orbit coupling", "program": "dft", "known_error": "We have no test on trivalent europium, whose empty 4f level may set the gap, and in our tests on three chalcogenides of divalent europium, whose gaps start from 4f levels, HSE06 was 1 to 1.5 eV narrower than the measured gap."}, "notes": ["The least direct gap is taken within one spin.", "HSE06's band edges were sought on its k-mesh, at points where the ground state's bands lie at or near their edges, and where its own levels pointed to a narrower gap. So a place that symmetry doesn't fix is usually taken from those bands, and is only rough.", "HSE06 with spin–orbit coupling isn't set up here for magnets.", "Spin–orbit coupling, which is left out, splits a partly filled f shell, and may change this gap markedly.", "Coordinates of k are in the reciprocal axes of the conventional cell.", "The remaining notes are on the crystal's structure and ground state.", "r²SCAN can make the volume of a compound of divalent Eu 5% too small. It also binds trivalent Eu too weakly, by about 0.6 eV for each Eu atom beyond its usual error, in our test against measurement."], "caution": "The crystal's structure or ground state is in some doubt; see the notes after the results.", "structure": {"cell": {"a": 4.054, "b": 14.303, "c": 10.824}, "sites": [["Rb", "4c", 0, 0.2597, 0.25], ["Eu", "4a", 0, 0, 0], ["Zn", "4c", 0, 0.5392, 0.25], ["S", "4c", 0, 0.9445, 0.25], ["S", "8f", 0, 0.3769, 0.5685]], "relaxed_in": "r²SCAN+rVV10", "starting_structure": "a calculated one from the Alexandria database"}, "values": {"band_gap_eV": 1.04, "gap_type": "indirect", "valence_top_at": "Γ", "conduction_bottom_at": "near k = (0.44, 0, 0)", "least_direct_gap_eV": 1.34, "least_direct_gap_at": "Γ", "band_gap_with_spin_orbit_eV": null}, "ground_state": {"method": "r²SCAN+rVV10", "program": "dft", "energy_above_hull_meV_per_atom": 38, "band_gap_eV": 0.0, "magnetic_order": "ferromagnetic", "kind_of_order_is_decided_in_this_method": false}, "notes_on_the_results": {"notes": ["Both edges belong to the majority spin.", "The structure was relaxed as a metal's, since r²SCAN+rVV10 leaves it no gap.", "The remaining notes are on the crystal's structure and ground state.", "Its Eu has a moment of about 6 μB, which marks it as trivalent, or nearly so. The real trivalent ion has no moment in its ground state, since its orbital moment, which is left out here, cancels its spin. r²SCAN+rVV10 also puts its one empty majority-spin 4f level at or just above the Fermi level, which closes any real gap or makes it far too narrow.", "The magnetic order is undecided, since the lowest states are too close to rank with confidence.", "r²SCAN puts europium's filled 4f states too high, which often closes a gap, and then makes its magnetic order unreliable. In that functional the crystal's electrons nearly fill whole bands, so the real one may well be a semiconductor.", "r²SCAN+rVV10 can choose the wrong magnetic order in a metal."]}, "run_times": {"this_property": ["HSE06 single point with band energies (12 atoms, 81 k-points, bands at 6 k-points, spin-polarised): 1.8 min on 16 vCPUs (Intel Xeon)."]}}